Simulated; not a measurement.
{"formula": "Cs2TiBr4Cl2", "space_group": "C2/m", "property": "refractive index and optical absorption", "method": {"name": "r²SCAN+rVV10 by independent particles, moved to HSE06's gap, without excitons, local fields, phonons or spin–orbit coupling", "program": "dft", "known_error": "In our tests on 54 crystals with direct gaps over 1.2 eV, it missed the refractive index measured below the gap by 3% on average, while Abbe numbers were about a quarter too high, and absorption near the edge was often only half the measured."}, "notes": ["The onsets share the error of HSE06's gap. We have no test on such crystals, and in our tests on other compounds of early transition metals HSE06 was usually wider than the measured gap, mostly an edge of absorption, by 0.4 to 1.0 eV.", "Coordinates of k are in the reciprocal axes of the conventional cell.", "The remaining notes are on the crystal's structure and ground state.", "The gap of a halide in r²SCAN+rVV10 is typically 25 to 35% too narrow, by our tests."], "structure": {"cell": {"a": 12.672, "b": 7.37, "c": 6.081, "beta": 89.24}, "sites": [["Cs", "4i", 0.3317, 0, 0.2613], ["Ti", "2a", 0, 0, 0], ["Br", "8j", 0.0823, 0.2428, 0.2342], ["Cl", "4i", 0.1512, 0, 0.7747]], "relaxed_in": "r²SCAN+rVV10", "starting_structure": "a calculated one from the Alexandria database"}, "values": {"refractive_index_at_long_wavelengths": 2.0, "electronic_permittivity": 4.01, "refractive_index_at_589_nm": 2.15, "refractive_index_at_589_nm_by_polarisation": {"at 24° from a": 2.06, "at 23° from c": 2.19, "along b": 2.2}, "birefringence_at_long_wavelengths": 0.079, "birefringence_at_589_nm": 0.134, "abbe_number": 6.5, "onset_of_direct_absorption_at_1_per_μm_eV": 2.94, "onset_above_band_gap_eV": 0.19, "onset_of_direct_absorption_at_10_per_μm_eV": 3.02, "direct_absorption_at_589_nm_per_μm": 0, "efficiency_of_an_ideal_solar_cell_0.5_μm_thick_by_direct_absorption_percent": 5.6}, "ground_state": {"method": "r²SCAN+rVV10", "program": "dft", "energy_above_hull_meV_per_atom": 23, "magnetic_order": "none"}, "notes_on_the_results": {"notes": ["Every transition is moved up by 0.90 eV, which makes the least direct gap 2.78 eV, as in HSE06. The band gap in HSE06 is 2.75 eV, and without phonons nothing is absorbed between the two.", "The transition across r²SCAN+rVV10's least direct gap, at a point near k = (0.91, 0, 0.34), is forbidden or nearly so: its Kane energy 2|p|²/m is under 0.01 eV. No transition at that point up to 3.0 eV higher has a mean Kane energy of 1 eV.", "Some polarisation reaches 1 per μm at 2.90 eV, and at 3.03 eV all of them do, a spread of 0.13 eV. The first polarisation lies at 29° from c and the last nearly perpendicular to the bc plane, 70° apart.", "Up to 10 eV, the mean ε₂, smoothed by 0.1 eV, has 5 peaks, of which the lowest in energy and the most prominent are 4.2 at 3.2 eV, 2.8 at 5.3 eV, 2.8 at 6.8 eV and 3.3 at 9.3 eV.", "Sunlight (AM1.5G) offers 3.5 mA/cm² above the band gap of 2.75 eV, of which a film 500 nm thick on a mirror, with no reflection at its front, absorbs 2.5. With only the radiative loss of a perfect absorber with that gap, a film's efficiency would be 5.6%."]}, "run_times": {"this_property": ["HSE06 single point with band energies (9 atoms, 36 k-points, bands at 6 k-points): 26 s on 16 vCPUs (Intel Xeon).", "r²SCAN+rVV10 single point with independent-particle optics (9 atoms, 72 k-points, 36-point k-mesh for the optics, 91 bands, k·p interpolation between the k-points): 47 s on 4 vCPUs (Intel Xeon).", "r²SCAN+rVV10 single point with independent-particle optics (9 atoms, 72 k-points, 1 k-point for the optics, 23 empty bands): 36 s on 4 vCPUs (Intel Xeon).", "Together these used 12 vCPU-minutes."]}}